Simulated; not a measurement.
{"formula": "Tb3Co4Sn13", "space_group": "Pm-3n", "property": "orbital make-up of the electronic states", "method": {"name": "r²SCAN, with Löwdin's projections of the states", "program": "our DFT code", "known_error": "In our tests on 61 crystals, our DFT code and VASP agreed within 0.05 eV on a centre and 1 point on a share nine times in ten, but another choice of orbitals often changes a share by 10 to 60% of itself, and typically moves a centre by 0.1 eV, or by 0.3 for an early metal's d and 0.7 for a metal's p."}, "notes": ["Our DFT code projects the states on free atoms' orbitals, made orthogonal by Löwdin's method, and our own script averages over energy, so counts and shares are approximate.", "A shell's centre is the mean energy of the middle 80% of its filled states, over all its element's atoms, and its marks are the means around their 10% and 90% points. Its count includes its share of the bonds, so a formally empty shell has one too.", "Energies are from the Fermi level, and states are counted down to −12 eV, or −17 for Tb 5d, Sn 5s and Sn 5p. A shell may have gaps between its marks, so its centre is a mean and needn't be a level. Weight in a distant band can pull a mark far out, and the centre too.", "Densities of states are of both spins, and are converged to about 5%, except beside narrow peaks and in dips. Those at the Fermi level are averaged over about 0.1 eV, so beside a steep edge they take in its tail.", "The rest of the states lies in shells that aren't named, such as most elements' outer s, or in no orbital, as between the atoms. Most metals' empty p shells aren't projected on, so their neighbours' counts and shares take in part of that weight.", "The d shell of Tb is wide enough to take in part of the neighbours' states, so its weight in the filled states and at the Fermi level can be too high.", "These states are calculated without spin–orbit coupling, which would split Sn 5p.", "The remaining notes are on the crystal's structure and ground state.", "Tb is calculated as trivalent, with its 4f electrons held in the core, so their moment and levels are left out. Its PAW file is pslibrary's, regenerated with an added f projector that was set by agreement with VASP.", "r²SCAN puts the magnetic metals Cr, Fe and Co too low in energy beside many of their compounds, so one that has been made can seem unstable, most of all where that element is among its competing phases. r²SCAN puts grey tin, the reference for Sn, about 0.1 eV per atom too far below white tin, the metal (against the real difference in Mehl et al., arXiv:2010.07168). So a metal's formation energy can be about 0.1 eV too high for each Sn atom, as our fit to measured intermetallics also finds, with a wide scatter. That changes its energy above the hull only where elemental Sn is a competing phase.", "The ground state's values with spin–orbit coupling are our DFT code's without it, plus the changes that VASP finds in r²SCAN, since our DFT code can't add it with our PAW files that hold 4f electrons in the core."], "structure": {"cell": {"a": 9.495}, "sites": [["Tb", "6c", 0.25, 0, 0.5], ["Co", "8e", 0.25, 0.25, 0.25], ["Sn", "2a", 0, 0, 0], ["Sn", "24k", 0, 0.1577, 0.304]], "relaxed_in": "r²SCAN", "starting_structure": "a calculated one from the Materials Project"}, "values": {"filled_shells": {"Tb 5d": {"electrons_per_atom": 2.3, "centre_eV": -2.9, "lower_mark_eV": -7.7, "upper_mark_eV": -0.6}, "Co 3d": {"electrons_per_atom": 8.1, "centre_eV": -1.71, "lower_mark_eV": -3.0, "upper_mark_eV": -0.9}, "Sn 5s": {"electrons_per_atom": 1.5, "centre_eV": -7.33, "lower_mark_eV": -10.3, "upper_mark_eV": -2.6}, "Sn 5p": {"electrons_per_atom": 2.6, "centre_eV": -3.44, "lower_mark_eV": -8.2, "upper_mark_eV": -0.8}}, "states_at_the_fermi_level_per_eV_per_atom": 0.35, "mean_states_per_eV_per_atom_in_ranges_from_the_fermi_level": {"−1.5 to 0 eV": 0.78, "−0.3 to 0 eV": 0.47, "0 to 0.3 eV": 0.32, "0 to 1.5 eV": 0.51}, "shares_at_the_fermi_level_percent": {"Sn 5p": 44, "Co 3d": 26, "Tb 5d": 16, "Sn 5s": 7, "the rest": 7}, "states_at_the_fermi_level_per_eV_per_atom_of_its_element": {"Tb 5d": 0.39, "Co 3d": 0.46, "Sn 5s": 0.041, "Sn 5p": 0.24}}, "ground_state": {"method": "r²SCAN", "program": "our DFT code", "energy_above_hull_meV_per_atom": 40, "magnetic_order_without_4f_moments": "none"}, "notes_on_the_results": {"notes": ["Within 1.5 eV of the Fermi level the density of states, per eV and atom and averaged over about 0.1 eV, is highest (1.54) at −1.45 eV. It stays above half of that from −2.38 to −0.88 eV, which reaches beyond those 1.5 eV. Within 1.5 eV of the Fermi level it is lowest (0.23) at +0.15 eV."]}, "run_times": {"this_property": ["Our DFT code, r²SCAN single point with density of states (40 atoms, 4×4×4 k-mesh, 7×7×7 k-mesh for the density of states): 2.4 min on 16 vCPUs (Intel Xeon)."]}}